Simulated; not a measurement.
{"formula": "Sn6TeSe3S2", "space_group": "C2/m", "property": "Bader charges", "method": {"name": "r²SCAN+rVV10, with Bader's analysis of the density", "program": "our DFT code", "known_error": "In our tests on over 100 crystals, our DFT code's and VASP's mean charges of an element differed by 0.01 e in the median, and by about 0.3 e at most, in perchlorates, where our DFT code's match a calculation with all the electrons."}, "notes": ["A Bader charge is not an oxidation state: in a salt it's usually smaller, and in an alloy it also counts how the atoms share the space.", "Our own script averages the atoms' charges, and gives any maximum of the density on a bond between two like atoms of a non-metal or metalloid to those atoms.", "Electrons between the atoms, as in an electride, count as an atom's unless the density has a maximum there.", "The values leave out spin–orbit coupling."], "caution": "The crystal's structure or ground state is in some doubt; see the notes after the results.", "values": {"mean_charges_e": {"Sn": 0.91, "Te": -0.7, "Se": -0.89, "S": -1.03}, "mean_basin_volumes_Å3": {"Sn": 24.1, "Te": 36.5, "Se": 30.1, "S": 27.3}}, "structure": {"cell": {"a": 17.754, "b": 4.16, "c": 8.894, "beta": 96.7}, "sites": [["Sn", "4i", 0.177, 0, 0.5768], ["Sn", "4i", 0.1784, 0, 0.0813], ["Sn", "4i", 0.4934, 0, 0.7347], ["Te", "2a", 0, 0, 0], ["Se", "2c", 0, 0, 0.5], ["Se", "4i", 0.3427, 0, 0.229], ["S", "4i", 0.3319, 0, 0.7349]], "relaxed_in": "r²SCAN+rVV10", "starting_structure": "a calculated one from the Alexandria database"}, "ground_state": {"method": "r²SCAN+rVV10", "program": "our DFT code", "energy_above_hull_meV_per_atom": 65, "magnetic_order": "none"}, "notes_on_the_results": {"notes": ["The remaining notes are on the crystal's structure and ground state.", "The crystal's relaxation moved far from the starting structure."]}, "run_times": {"this_property": ["Our DFT code, r²SCAN+rVV10 single point with Bader charges (12 atoms, 144 k-points): 15 s on 16 vCPUs (AMD EPYC)."]}}